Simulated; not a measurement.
{"formula": "LaAgZn2", "space_group": "Cmcm", "property": "orbital make-up of the electronic states", "method": {"name": "r²SCAN, with Löwdin's projections of the states", "program": "our DFT code", "known_error": "In our tests on 61 crystals, our DFT code and VASP agreed within 0.05 eV on a centre and 1 point on a share nine times in ten, but another choice of orbitals often changes a share by 10 to 60% of itself, and typically moves a centre by 0.1 eV, or by 0.3 for an early metal's d and 0.7 for a metal's p."}, "notes": ["Our DFT code projects the states on free atoms' orbitals, made orthogonal by Löwdin's method, and our own script averages over energy, so counts and shares are approximate.", "A shell's centre is the mean energy of the middle 80% of its filled states, over all its element's atoms, and its marks are the means around their 10% and 90% points. Its count includes its share of the bonds, so a formally empty shell has one too.", "In our tests against measurement (in arXiv:1505.05245 and arXiv:2007.11150), r²SCAN put the d states of Zn and Cd 1.6 to 3.2 eV too high.", "Energies are from the Fermi level, and states are counted down to −12 eV, or −17 for La 5d and Zn 3d. A shell may have gaps between its marks, so its centre is a mean and needn't be a level. Weight in a distant band can pull a mark far out, and the centre too.", "Densities of states are of both spins, and are converged to about 5%, except beside narrow peaks and in dips. Those at the Fermi level are averaged over about 0.1 eV, so beside a steep edge they take in its tail.", "The d shell of La is wide enough to take in part of the neighbours' states, so its weight in the filled states and at the Fermi level can be too high.", "The f shell of La is empty in the free atom, so its count is mixed in from other states, and its weight in the filled states and at the Fermi level depends much on the projection."], "caution": "Some of these results are doubtful; see the notes after them.", "structure": {"cell": {"a": 4.736, "b": 10.301, "c": 6.837}, "sites": [["La", "4c", 0, 0.0972, 0.25], ["Ag", "4c", 0, 0.7982, 0.25], ["Zn", "8f", 0, 0.3811, 0.0655]], "relaxed_in": "r²SCAN", "starting_structure": "a calculated one from the Alexandria database"}, "values": {"filled_shells": {"La 5d": {"electrons_per_atom": 2.8, "centre_eV": -2.06, "lower_mark_eV": -5.9, "upper_mark_eV": -0.2}, "La 4f": {"electrons_per_atom": 0.2, "centre_eV": -1.49, "lower_mark_eV": -5.6, "upper_mark_eV": -0.1}, "Ag 4d": {"electrons_per_atom": 9.8, "centre_eV": -5.2, "lower_mark_eV": -6.0, "upper_mark_eV": -4.6}, "Zn 3d": {"electrons_per_atom": 10.0, "centre_eV": -7.37, "lower_mark_eV": -7.7, "upper_mark_eV": -7.0}}, "states_at_the_fermi_level_per_eV_per_atom": 0.61, "mean_states_per_eV_per_atom_in_ranges_from_the_fermi_level": {"−1.5 to 0 eV": 0.48, "−0.3 to 0 eV": 0.62, "0 to 0.3 eV": 0.67, "0 to 1.5 eV": 0.52}, "shares_at_the_fermi_level_percent": {"La 5d": 51, "La 4f": 5, "Ag 4d": 2, "Zn 3d": 1, "the rest": 41}, "states_at_the_fermi_level_per_eV_per_atom_of_its_element": {"La 5d": 1.25, "La 4f": 0.13, "Ag 4d": 0.048, "Zn 3d": 0.01}}, "ground_state": {"method": "r²SCAN", "program": "our DFT code", "energy_above_hull_meV_per_atom": 18, "magnetic_order": "none"}, "notes_on_the_results": {"notes": ["Within 1.5 eV of the Fermi level the density of states, per eV and atom and averaged over about 0.1 eV, is highest (0.85) at +0.30 eV. It stays above half of that from −0.88 to +0.58 eV. Within 1.5 eV of the Fermi level it is lowest (0.27) at −1.15 eV.", "The rest of the states lies in shells that aren't named, such as most elements' outer s, or in no orbital, as between the atoms. At the Fermi level it is so large that the named shells are a poor description. Most metals' empty p shells aren't projected on, so their neighbours' counts and shares take in part of that weight.", "The remaining notes are on the crystal's structure and ground state.", "Another structure of this formula, one built by analogy with a form of PrAgZn₂, in space group Pnma, lies 8 meV per atom below the crystal."]}, "run_times": {"this_property": ["Our DFT code, r²SCAN single point with density of states (8 atoms, 320 k-points, 2,250-point k-mesh for the density of states): 25 s on 16 vCPUs (AMD EPYC)."]}}